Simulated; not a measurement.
{"formula": "CaPt(PO4)2", "space_group": "P-3", "property": "Bader charges", "method": {"name": "r²SCAN, with Bader's analysis of the density", "program": "our DFT code", "known_error": "In our tests on over 100 crystals, our DFT code's and VASP's mean charges of an element differed by 0.01 e in the median, and by about 0.3 e at most, in perchlorates, where our DFT code's match a calculation with all the electrons."}, "notes": ["Sites are numbered by element in the order of the structure's list, and are given only where an element's atoms differ by 0.05 e or more.", "A Bader charge is not an oxidation state: in a salt it's usually smaller, and in an alloy it also counts how the atoms share the space.", "Our own script averages the atoms' charges, and gives any maximum of the density on a bond between two like atoms of a non-metal or metalloid to those atoms.", "The values leave out spin–orbit coupling.", "The remaining notes are on the crystal's structure and ground state.", "In our tests on compounds of Rh, Ir, Pd, Pt or Au with oxygen or a halogen, the gap in r²SCAN was typically 30 to 50% narrower than HSE06's, which may itself be too wide."], "values": {"mean_charges_e": {"Ca": 1.71, "Pt": 1.82, "P": 3.86, "O": -1.41}, "charges_of_unlike_sites_e": {"O1": -1.54, "O2": -1.36}, "mean_basin_volumes_Å3": {"Ca": 12.9, "Pt": 12.2, "P": 2.8, "O": 13.5}}, "structure": {"cell": {"a": 4.709, "c": 7.213}, "sites": [["Ca", "1a", 0, 0, 0], ["Pt", "1b", 0, 0, 0.5], ["P", "2d", "1/3", "2/3", 0.2553], ["O", "2d", "1/3", "2/3", 0.0465], ["O", "6g", 0.0369, 0.3375, 0.3206]], "relaxed_in": "r²SCAN", "starting_structure": "a calculated one from the Alexandria database"}, "ground_state": {"method": "r²SCAN", "program": "our DFT code", "energy_above_hull_meV_per_atom": 62, "magnetic_order": "none"}, "run_times": {"this_property": ["Our DFT code, r²SCAN single point with Bader charges (12 atoms, 320 k-points): 14 s on 4 vCPUs (AMD EPYC)."]}}